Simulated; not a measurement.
{"formula": "CaSi2O5", "space_group": "P-1", "property": "point defect", "of": {"defect": "Er on Ca's site", "site": ["Ca", "2i", 0.318, 0.9587, 0.3202]}, "method": {"name": "r²SCAN supercell at one k-point, searched from several starting structures in PBEsol, corrected for its size, and set against HSE06's band edges, with the 4f electrons of Er held in the core, as many as Er³⁺ has", "program": "VASP 6.6.1, with our DFT code for the band edges and the permittivity, and pydefect 0.10.1 for the correction", "known_error": "This sort of defect wasn't checked systematically, but donors' levels deeper than 0.1 eV were 0.4 eV from measured ones on average, and anion vacancies' 0.6 eV; any level at which the 4f shell of Er gains or loses an electron is missing, and so is any charge that needs one; formation energies were 0.5 eV off for Schottky and Frenkel pairs, nearly all in halides, and a like calculation of neutral oxygen vacancies was 0.8 eV off."}, "notes": ["The remaining notes are on the crystal's structure and ground state.", "The measured crystal that matches it was made under high pressure, and may be only metastable at normal pressure.", "The gap in r²SCAN is typically 20 to 30% too narrow, by our tests."], "caution": "Some of these results are doubtful; see the notes after them.", "structure": {"cell": {"a": 6.52, "b": 7.243, "c": 7.55, "alpha": 69.52, "beta": 81.62, "gamma": 84.79}, "sites": [["Ca", "2i", 0.113, 0.5291, 0.2134], ["Ca", "2i", 0.318, 0.9587, 0.3202], ["Si", "1a", 0, 0, 0], ["Si", "1h", 0.5, 0.5, 0.5], ["Si", "2i", 0.1581, 0.1841, 0.5785], ["Si", "2i", 0.3, 0.7468, 0.778], ["Si", "2i", 0.3739, 0.3015, 0.93], ["O", "2i", 0.025, 0.8477, 0.2417], ["O", "2i", 0.0696, 0.199, 0.387], ["O", "2i", 0.1204, 0.8054, 0.9339], ["O", "2i", 0.2167, 0.496, 0.9002], ["O", "2i", 0.2496, 0.3998, 0.5386], ["O", "2i", 0.2537, 0.1002, 0.9853], ["O", "2i", 0.3263, 0.9985, 0.6338], ["O", "2i", 0.3846, 0.6893, 0.5809], ["O", "2i", 0.4499, 0.6573, 0.2554], ["O", "2i", 0.4779, 0.2761, 0.1231]], "relaxed_in": "r²SCAN", "starting_structure": "a measured one from the Crystallography Open Database"}, "values": {"host_band_gap_eV": 6.94, "stable_charges": null, "transition_levels": [{"charges": "+1/0", "above_valence_band_eV": null, "below_conduction_band_eV": null}, {"charges": "0/-1", "above_valence_band_eV": null, "below_conduction_band_eV": null}, {"charges": "-1/-2", "above_valence_band_eV": 6.65, "below_conduction_band_eV": 0.29}, {"charges": "-2/-3", "above_valence_band_eV": 6.74, "below_conduction_band_eV": 0.2}], "formation_energy_with_fermi_level_at_valence_band_top_eV": {"+1": -3.76, "0": null, "-1": 8.65, "-2": 15.3, "-3": 22.04}, "formation_energy_with_fermi_level_in_mid_gap_eV": -0.3, "growth_for_these_energies": {"favours_the_defect": "most", "chemical_potentials_from_elements_at_0_K_eV": {"Er": -3.64, "Ca": -2.79}, "in_equilibrium_with": ["the phases into which the crystal would decompose, in its place", "elemental Si", "solid SiO₂ from the Materials Project", "solid CaSiO₃ from the Materials Project", "solid Er₂Si₂O₇ from the Materials Project"]}, "unpaired_electrons_outside_4f_shells": {"+1": 0, "0": 1, "-1": 0, "-2": 1, "-3": 0}}, "ground_state": {"method": "r²SCAN", "program": "our DFT code", "energy_above_hull_meV_per_atom": 62, "magnetic_order": "none"}, "notes_on_the_results": {"notes": ["Charges from +1 to −3 were calculated, in a supercell of 128 atoms whose images lie 10.4 Å apart. There, at one mean-value k-point, away from Γ, VASP relaxed 20 defect structures with PBEsol, and then, with r²SCAN, the best at each charge that the defect held. A relaxation stops, often at its first step in the second functional, once it is predicted to gain under 4 meV more in the first or 8 meV in the second, and that gain is counted. One that runs out of steps may have up to 50 meV left. The size correction (after Kumagai and Oba) uses a static permittivity of 8.5 to 10.2 by axis. Of two sites it is on the one that is lowest at a charge of +1, by 0.28 eV in PBEsol. Its other charges were started only there, and on another site its levels may differ.", "Aligned by the mean electrostatic potential, HSE06's valence-band top lies 0.86 eV below r²SCAN's, and its conduction-band bottom 0.22 eV above r²SCAN's, whose gap is 5.85 eV with the supercell's settings. Unless it is said below, a deep level stays put while those edges move, so its depth changes by that edge's shift.", "The charges' crossing (+1/−1) lies 6.21 eV above the valence-band top.", "At a charge of +1, it has 8 O at 2.25 to 2.42 Å, where Ca had 8 O at 2.30 to 2.49 Å. At a charge of −1, it has 6 O at 2.29 to 2.41 Å and 1 Si at 2.76 Å, where Ca had 8 O at 2.30 to 2.49 Å (of which 2 O are now 3.00 to 3.20 Å away), and one O atom has moved 0.9 Å away from the defect's site. At a charge of −2, with one unpaired electron and 52% of the atoms' spin on one Er and one Si, it has 7 O at 2.28 to 2.69 Å and 1 Si at 2.62 Å, where Ca had 8 O at 2.30 to 2.49 Å (of which 1 O is now 3.22 Å away), and lies 0.4 Å off the site, and 2 O atoms have moved 0.8 to 0.9 Å off their sites. At a charge of −3, it has 4 O at 2.21 to 2.56 Å and 1 Si at 2.58 Å, where Ca had 8 O at 2.30 to 2.49 Å (of which 5 O are now 2.75 to 3.27 Å away), and lies 0.6 Å off the site, and 2 O atoms have moved 0.9 to 1.1 Å off their sites. At a charge of 0 the defect has the localised electron. 36% of its orbital is on one Er, with 16% on one Si and 29% in all on two O nearby. The Er's 9 bonds to O, of 2.25 to 3.07 Å, change by between −0.02 and +0.15 Å.", "These energies put the crystal 62 meV per atom above its competing phases of other formulas, so it is taken as level with them, which narrows the chemical potentials' range or fixes them.", "The following capture's numbers are only for information, and aren't settled, since the energy of one of its two charges isn't. At a charge of 0 the defect can capture a hole from the valence-band top, which frees 5.94 eV. The atoms then move, by 3.7 amu^½ Å in mass-weighted distance, and give 2.58 eV to phonons, so the emission peaks at 3.36 eV. Of that relaxation, 0.38 eV is the correction for the cell's size, mostly for the ions' polarisation beyond it. The motion and its forces are only those within the cell. By the forces that set off that motion, the phonons' mean energy is 69 meV, and so the Huang–Rhys factor is 37. That makes the band 0.99 eV wide at half its height in the cold, and 1.07 eV at 300 K. The two states' parabolas cross 1.1 eV up, which is the classical barrier to capture without light. Any error in HSE06's gap passes into these energies.", "The 4f electrons of Er are held in the core, so any band edge, level or trapping that they would bring is left out. That near the conduction-band bottom, and at so high a charge, (−1/−2) and (−2/−3) may not lie in the gap at all, given the error of the correction for the cell's size.", "At a charge of 0 the electron is loosely trapped. In our tests such ones came out up to 1.1 eV deeper than in HSE06, so that charge's energy and levels aren't settled.", "These numbers aren't settled, and are only for information. The charges that came out stable are +1, 0, −1, −2 and −3. With the Fermi level at the valence-band top, the formation energy came out at 2.18 eV at a charge of 0. A localised carrier's energy is from an orbital of the distorted cell without it, and moves with its band edge from r²SCAN to HSE06. Counted from the valence-band top, the runs put the level (+1/0) at 5.94 eV and the level (0/−1) at 6.47 eV.", "O₂ is taken as no richer than at 1000 K and 1 bar, and all else is at 0 K. With the Fermi level less than 3.76 eV above the valence-band top its energy is below zero, so it would form until it had pushed the Fermi level back. No growth is in equilibrium with so unstable a crystal. Its own atoms' chemical potentials are on average 0.06 eV higher than those that are used, and one element's may be many times that, which would shift the formation energies, but not the levels.", "The level (−2/−3) lies inside r²SCAN's own conduction band, and would leave the gap if it moved with that edge to HSE06's. By this method, the last electron at a charge of −2 and −3 is bound hardly more deeply, if at all, than one that traps itself in the perfect crystal, which gains 0.50 eV with its self-interaction avoided. So it may belong or pass to the host, and those charges may not be stable. The charge −2 is stable by only 0.04 eV, which is within this method's error, so it may not be stable at all. Only the nearest neighbours are listed, so longer bonds may be left out. HSE06 often makes so wide a gap too narrow, by a few tenths of an eV or, in the widest, by over 2 eV, so levels may lie further from one edge or both than is given, and one just inside the true gap may be missed. The edges' error also passes into the formation energies of charged states, and of those with a shallow or localised carrier.", "Another form of this crystal is 1 meV per atom lower, so this one may be unstable to a distortion that this supercell can't hold."]}, "run_times": {"this_property": ["Our DFT code, r²SCAN single point (32 atoms, 36 k-points): 7 s on 16 vCPUs (AMD EPYC).", "Our DFT code, HSE06 single point with band energies (32 atoms, 18 k-points, bands at 2 k-points): 1.8 min on 16 vCPUs (AMD EPYC).", "Our DFT code, r²SCAN single point with band energies (32 atoms, 60 k-points, bands at 4 k-points): 11 s on 16 vCPUs (AMD EPYC).", "Our DFT code, r²SCAN DFPT Γ-point phonons, permittivity and Born charges with their ground state (32 atoms, 36 k-points, further k-points of its own for the field's response): 86 s on 16 vCPUs (AMD EPYC).", "pydefect, finite-size charge corrections, 26 runs: 2 to 4 s each on 4 vCPUs, summing to 68 s.", "Its runs, timed or not, include those on the perfect crystal, and any on an element, but not those behind its hull of competing phases."]}}